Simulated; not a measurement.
{"formula": "BaAg2PuCl8", "space_group": "P-1", "property": "refractive index and optical absorption", "method": {"name": "r²SCAN+rVV10 by independent particles, moved to HSE06's gap, without excitons, local fields, phonons or spin–orbit coupling", "program": "dft", "known_error": "We have no test on magnets, and in our tests on 54 other crystals with direct gaps over 1.2 eV, it missed the refractive index measured below the gap by 3% on average."}, "notes": ["Spin–orbit coupling, which is left out, splits a partly filled f shell, and may change the gap and this spectrum markedly.", "The onsets share the error of HSE06's gap. We have no test on such magnets, and in our tests on four magnetic dioxides of actinides HSE06 missed the measured gap by 0.3 eV on average.", "Coordinates of k are in the reciprocal axes of the conventional cell.", "The remaining notes are on the crystal's structure and ground state.", "A partly filled 5f shell has several states in r²SCAN, and a calculation can end in one that is up to 0.1 eV per atom above the lowest, with another gap and another ranking of the magnetic orders.", "r²SCAN puts the filled 5f levels of plutonium too high and the empty ones too low, so the real gap may be much wider than r²SCAN's, as it was by 1.5 to 2 eV in our tests of three dioxides.", "The ground state's two gaps alone don't show whether spin–orbit coupling has inverted the bands.", "r²SCAN+rVV10 can choose the wrong magnetic order, or give one to a crystal that really has none."], "caution": "Some of these results are doubtful; see the notes after them.", "structure": {"cell": {"a": 6.18, "b": 6.526, "c": 9.079, "alpha": 113.33, "beta": 92.02, "gamma": 98.67}, "sites": [["Ag", "2i", 0.4702, 0.2728, 0.7916], ["Ba", "1a", 0, 0, 0], ["Pu", "1b", 0, 0, 0.5], ["Cl", "2i", 0.071, 0.7111, 0.2086], ["Cl", "2i", 0.1396, 0.7795, 0.6569], ["Cl", "2i", 0.3796, 0.2394, 0.5131], ["Cl", "2i", 0.4689, 0.2705, 0.0662]], "relaxed_in": "r²SCAN+rVV10", "starting_structure": "a calculated one from the Alexandria database"}, "values": {"refractive_index_at_long_wavelengths": 2.0, "electronic_permittivity": 4.01, "refractive_index_at_589_nm": 1.81, "refractive_index_at_589_nm_by_polarisation": {"at 46° from a": 1.59, "at 28° from b": 1.85, "at 26° from c": 1.98}, "birefringence_at_long_wavelengths": 0.292, "birefringence_at_589_nm": 0.394, "abbe_number": null, "onset_of_direct_absorption_at_1_per_μm_eV": 1.29, "onset_above_band_gap_eV": 0.01, "onset_of_direct_absorption_at_10_per_μm_eV": 4.98, "direct_absorption_at_589_nm_per_μm": 2.2, "efficiency_of_an_ideal_solar_cell_0.5_μm_thick_by_direct_absorption_percent": 30.9}, "ground_state": {"method": "r²SCAN+rVV10", "program": "dft", "energy_above_hull_meV_per_atom": 65, "magnetic_order": "ferromagnetic", "kind_of_order_is_decided_in_this_method": false}, "notes_on_the_results": {"notes": ["Every transition is moved up by 0.98 eV, which makes the least direct gap 1.29 eV, as in HSE06. That is also its band gap, to within 0.02 eV.", "The transition across r²SCAN+rVV10's least direct gap, at the zone-boundary point k = (0, 0, 0.5), is weak: its Kane energy 2|p|²/m is 0.03 eV, as a mean over polarisations. No transition at that point up to 3.0 eV higher has a mean Kane energy of 1 eV.", "Some polarisation reaches 1 per μm at 1.29 eV, and each has done so by 1.38 eV. But they don't all reach it at once until 1.62 eV.", "Up to 8 eV, the mean ε₂, smoothed by 0.1 eV, has peaks of 1.8 at 1.4 eV, 0.62 at 3.1 eV and 2.4 at 6.1 eV.", "Light of 589 nm lies above the direct gap, so the index there is the real part of a complex one, which we haven't tested and which can change fast with the wavelength. The mean index rises by 0.1430 from 656 to 486 nm, for an Abbe number of 5.7, which doesn't count, since the crystal absorbs at or near those wavelengths.", "Sunlight (AM1.5G) offers 36.3 mA/cm² above the band gap of 1.28 eV, of which a film 500 nm thick on a mirror, with no reflection at its front, absorbs 34.1. With only the radiative loss of a perfect absorber with that gap, a film's efficiency would be 30.9%. That is as uncertain as the absorption near the edge.", "The shift exceeds the gap that it corrects, so the strength of the absorption near the edge is uncertain. Where that absorption is strong, the index is uncertain too, even at long wavelengths. In a magnet one shift for all transitions is crude, and those within an ion's own shell, which colour many such crystals, are missing. With Pu, spin–orbit coupling could lower the edge by anything from almost nothing to about 1.2 eV, and no value from this spectrum is corrected for that. If p, d or f levels of Pu form a band edge, spin–orbit coupling mixes them, which can brighten a weak or forbidden transition, though not one that parity forbids, and can shrink the spread between polarisations. r²SCAN+rVV10 misplaces the f levels of Pu, so the transitions from or to them are unreliable.", "The remaining notes are on the crystal's structure and ground state.", "The crystal's relaxation moved far from the starting structure.", "The ground state's moments on plutonium are the spins alone, without the orbital moments that spin–orbit coupling brings. The real moments on plutonium, and their order, may be quite different, or they may vanish.", "The magnetic order is undecided, since the lowest states are too close to rank with confidence."]}, "run_times": {"this_property": ["HSE06 single point with band energies, 2 runs (12 atoms, 24 k-points, bands at 7 k-points, spin-polarised): 8.3 to 12 min each on 16 vCPUs (Intel Xeon).", "PBEsol+U single point, 2 runs (12 atoms, 12 k-points, spin-polarised): 24 to 45 s each on 4 vCPUs (Intel Xeon).", "PBEsol+U search for the lowest filling of the orbitals (12 atoms, 12 k-points, spin-polarised, light settings): 76 s on 4 vCPUs (Intel Xeon).", "r²SCAN+rVV10 single point with independent-particle optics, 2 runs (12 atoms, 140 k-points, spin-polarised): 2.4 min (1 k-point for the optics, 33 empty bands) and 8.9 min (77 empty bands, k·p interpolation between the k-points) on 16 vCPUs (Intel Xeon).", "Together these used 8.6 vCPU-hours."]}}